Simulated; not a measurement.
{"formula": "Rh2Ir", "space_group": "I4/mmm", "property": "plasma frequency and Fermi velocity", "method": {"name": "r²SCAN", "program": "The DFT code and BoltzTraP2 26.3.1", "known_error": "In our tests on 28 metals, its plasma frequencies missed the measured ones by 13% in the median and were mostly too high, most of all in the magnets Fe and FeSn, at 1.7 and 2.6 times the measured."}, "notes": ["BoltzTraP2 interpolated the bands from 1066 irreducible k-points. The sums over the Fermi surface are at 300 K, without spin–orbit coupling. The plasma frequency is Drude's, unscreened. All electrons are taken to have one mean free path λ, which isn't calculated. Correlations that make electrons heavier are left out."], "caution": "The crystal's structure or ground state is in some doubt; see the notes after the results.", "structure": {"cell": {"a": 2.697, "c": 11.456}, "sites": [["Rh", "4e", 0, 0, 0.3351], ["Ir", "2a", 0, 0, 0]], "relaxed_in": "r²SCAN", "starting_structure": "a calculated one from the Alexandria database"}, "values": {"plasma_frequency_eV": 9.22, "rms_fermi_velocity_1e5_m_per_s": 6.55, "resistivity_times_mean_free_path_1e-16_ohm_m2": 4.02, "lowest_plasma_frequency_eV": 8.43, "highest_plasma_frequency_eV": 9.59, "resistivity_times_mean_free_path_along_best_axis_1e-16_ohm_m2": 3.72, "resistivity_times_mean_free_path_along_worst_axis_1e-16_ohm_m2": 4.79}, "ground_state": {"method": "r²SCAN", "program": "dft", "energy_above_hull_meV_per_atom": 7, "magnetic_order": "none"}, "notes_on_the_results": {"notes": ["The plasma frequency is 9.59 eV in the ab plane and 8.43 along c, with a root mean square of 9.22. On their own k-mesh, these sums have 1.05 states per eV and atom at the Fermi level.", "The resistivity times λ is 3.72 × 10⁻¹⁶ Ω m² in the ab plane and 4.79 along c, with a harmonic mean of 4.02.", "The remaining notes are on the crystal's structure and ground state.", "The crystal lies 7 meV per atom above another structure of this formula, one from Alexandria in space group Immm."]}, "run_times": {"this_property": ["r²SCAN single point with band energies, 5 runs (3 atoms, 1,125 k-points): from 9 s (bands at 161 k-points) to 16 s (bands at 1,066 k-points) on 4 vCPUs (AMD EPYC), summing to 58 s.", "BoltzTraP2, band interpolation and Boltzmann transport, 3 runs (3 atoms): from 15 s (9 bands, 161 irreducible k-points) to 37 s (10 bands, 1,066 irreducible k-points) on 4 vCPUs (AMD EPYC), summing to 67 s.", "Together these used 8.3 vCPU-minutes."]}}